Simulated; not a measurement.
{"formula": "BaSc2Te4", "space_group": "Pnma", "property": "effective masses", "method": {"name": "r²SCAN+rVV10 without spin–orbit coupling or phonons, as the bare bands' conductivity masses, averaged over each edge's carriers at 300 K", "program": "The DFT code and BoltzTraP2 26.3.1", "known_error": "In our tests against HSE06 with spin–orbit coupling, r²SCAN's mean masses were 8% off for the electrons of 12 semiconductors and 13% off for the holes of nine, which were mostly too light."}, "notes": ["A carrier's mass is the harmonic mean over directions.", "The distance to the next band is the least at one k-point, among the states within 0.1 eV of the edge.", "Spin–orbit coupling on its heavy atoms can change the masses markedly.", "The remaining notes are on the crystal's structure and ground state.", "Without spin–orbit coupling, a narrow gap in r²SCAN+rVV10 of a compound of Sb, Te, Hg or Tl can be too wide as well as too narrow.", "With spin–orbit coupling a gap in r²SCAN+rVV10 is usually too narrow, so it needn't be nearer the real one than the gap without."], "caution": "The crystal's structure or ground state is in some doubt; see the notes after the results.", "values": {"electron_mass_mₑ": 0.54, "electron_masses_by_direction_mₑ": {"along b": 0.28, "along c": 0.83, "along a": 1.3}, "electron_density_of_states_mass_mₑ": 0.65, "effective_density_of_conduction_states_at_300_K_per_cm3": 1.3e+19, "conduction_bottom_at": "Γ", "distance_to_the_next_conduction_band_eV": 0.14, "hole_mass_mₑ": 0.45, "hole_masses_by_direction_mₑ": {"along a": 0.21, "along c": 0.81, "along b": 1.4}, "hole_density_of_states_mass_mₑ": 0.66, "effective_density_of_valence_states_at_300_K_per_cm3": 1.3e+19, "valence_top_at": "Γ", "distance_to_the_next_valence_band_eV": 0.1}, "structure": {"cell": {"a": 13.349, "b": 4.284, "c": 15.595}, "sites": [["Ba", "4c", 0.2374, 0.25, 0.1718], ["Sc", "4c", 0.0561, 0.25, 0.3904], ["Sc", "4c", 0.0804, 0.25, 0.9035], ["Te", "4c", 0.0882, 0.25, 0.5738], ["Te", "4c", 0.297, 0.25, 0.8502], ["Te", "4c", 0.3781, 0.25, 0.5264], ["Te", "4c", 0.4716, 0.25, 0.2845]], "relaxed_in": "r²SCAN+rVV10", "starting_structure": "a calculated one from the Materials Project"}, "ground_state": {"method": "r²SCAN+rVV10", "program": "dft", "energy_above_hull_meV_per_atom": 0, "magnetic_order": "none"}, "notes_on_the_results": {"notes": ["The remaining notes are on the crystal's structure and ground state.", "The ground state's band edges weren't searched for again with spin–orbit coupling, so its gap with that may be too wide."]}, "run_times": {"this_property": ["r²SCAN+rVV10 single point with band energies, 7 runs (28 atoms, 24 k-points): from 12 s (bands at 1 k-point) to 2.8 min (bands at 320 k-points) on 16 vCPUs (AMD EPYC), summing to 11 min.", "BoltzTraP2, band interpolation and Boltzmann transport (28 atoms, 9 bands, 476 irreducible k-points): 6 s on 4 vCPUs (AMD EPYC).", "Together these used 2.8 vCPU-hours."]}}